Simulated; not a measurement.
{"formula": "Bi2OSe2", "space_group": "P4/nmm", "property": "surface energy and band edges", "of": {"face": "(0 0 1)", "termination": "Se, with Bi at 0.53 Å beneath it as cut"}, "method": {"name": "r²SCAN+rVV10 on a slab, with HSE06 for the band edges that are marked so", "program": "dft", "known_error": "In our tests on ten faces, ionisation energies were on average 0.4 eV off in HSE06 and 0.8 in r²SCAN, and up to 1.1 and 1.7 too low (MgO), and seven faces' affinities 0.3 and 0.4 eV off on average, and up to 0.9 and 1.2; the surface energy is untested."}, "notes": ["The band edges are the crystal's own, and leave out the face's states in the gap.", "Layers, chains or molecules can stay where the learned potential left them, with forces under the limit, so the outer atoms' moves are unsure.", "The cut breaks only long contacts, 12.3 Bi–Se (3.46 Å) per nm², for the two new faces together.", "The slab is bare and stoichiometric. A learned potential (PET-OMat) chose its cut and starting positions, from which r²SCAN+rVV10 relaxed it, with its middle held. A reconstruction may have been missed.", "The remaining notes are on the crystal's structure and ground state.", "The ground state's two gaps alone don't show whether spin–orbit coupling has inverted the bands.", "Without spin–orbit coupling, the gap in r²SCAN+rVV10 of a compound of Pb, Bi or Po can be far wider than the real one, as it is in PbTe and Bi₂Te₃.", "With spin–orbit coupling a gap in r²SCAN+rVV10 is usually too narrow, unless the bands are inverted, so it needn't be nearer the real one than the gap without."], "caution": "Some of these results are doubtful; see the notes after them.", "structure": {"origin_choice": 2, "cell": {"a": 4.04, "c": 14.621}, "sites": [["Bi", "2c", 0.25, 0.25, 0.0835], ["Bi", "2c", 0.25, 0.25, 0.6365], ["O", "2a", 0.75, 0.25, 0], ["Se", "2c", 0.25, 0.25, 0.3999], ["Se", "2c", 0.25, 0.25, 0.8168]], "relaxed_in": "r²SCAN+rVV10", "starting_structure": "a calculated one from the Materials Project", "slab": {"atoms": 20, "thickness_A": 29.2, "surface_cell": {"a": 4.04, "b": 4.04, "gamma": 90.0}}}, "values": {"surface_energy_J_per_m2": 0.28, "ionisation_energy_eV": 5.55, "electron_affinity_eV": 4.59, "ionisation_energy_hse06_eV": 5.65, "electron_affinity_hse06_eV": 4.55, "gap_at_face_eV": 0.77, "filled_surface_states_above_valence_top_eV": 0.19, "tensile_surface_stress_averaged_over_directions_N_per_m": 0.9, "outer_atoms_move_out_from_slab_middle_A": {"Se": 0.12}}, "ground_state": {"method": "r²SCAN+rVV10", "program": "dft", "energy_above_hull_meV_per_atom": 32, "magnetic_order": "none"}, "notes_on_the_results": {"notes": ["The final run, on a finer mesh than the relaxation's, leaves forces of up to 0.10 eV/Å, so the moves are rough.", "The values leave out spin–orbit coupling, which takes the crystal's gap from 0.96 to 0.38 eV, and can move both band edges. If it inverts the bands, the real face may have states that cross the gap."]}, "run_times": {"this_property": ["The learned potential PET-OMat, first guess at the structure, which DFT may not use (10 atoms): 11 s on 4 vCPUs (AMD EPYC).", "The learned potential PET-OMat, screening and relaxations of candidate slabs, 3 runs (at most 128 atoms): from 30 s (1 face) to 3.4 min (14 faces) on 16 vCPUs, summing to 4.9 min.", "r²SCAN+rVV10 relaxation in a fixed cell (10 atoms, 16 k-points, cell with vacuum, 5 steps): 44 s on 4 vCPUs (AMD EPYC).", "r²SCAN+rVV10 relaxation in a fixed cell, 7 runs (cell with vacuum): from 22 s (20 atoms, 16 k-points, 2 steps) to 19 min (50 atoms, 12 k-points, 7 steps) on 16 vCPUs (AMD EPYC), summing to 55 min.", "r²SCAN+rVV10 single point, 9 runs: from 9 s (10 atoms, 50 k-points) to 1.8 min (30 atoms, 4 k-points, cell with vacuum) on 4 vCPUs, summing to 5.6 min.", "r²SCAN+rVV10 single point, 7 runs (cell with vacuum): from 24 s (30 atoms, 8 k-points) to 2.8 min (50 atoms, 14 k-points) on 16 vCPUs, summing to 10 min.", "r²SCAN+rVV10 single point with band energies, 4 runs (cell with vacuum): from 29 s (20 atoms, 49 k-points, bands at 23 k-points) to 5.0 min (50 atoms, 14 k-points, bands at 21 k-points) on 16 vCPUs, summing to 15 min.", "r²SCAN+rVV10 single point with band energies, 2 runs (10 atoms, bands at 1 k-point): 14 s (36 k-points) and 18 s (98 k-points) on 4 vCPUs (AMD EPYC).", "HSE06 single point with band energies (10 atoms, 98 k-points, bands at 3 k-points): 61 s on 16 vCPUs (AMD EPYC).", "HSE06 single point, 4 runs (cell with vacuum): from 37 s (10 atoms, 16 k-points) to 16 min (30 atoms, 8 k-points) on 16 vCPUs (AMD EPYC), summing to 33 min.", "Together these used 32 vCPU-hours.", "These runs were for 4 cuts of its faces together."]}}